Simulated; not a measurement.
{"formula": "AgNO3", "space_group": "R-3c", "property": "electric field gradients and quadrupole couplings", "method": {"name": "r²SCAN", "program": "dft", "known_error": "In our tests on 74 crystals, 83 quadrupole couplings of various elements lay typically 10% from the measured ones, and within 25% four times in five, though small ones can be far off."}, "notes": ["The gradients are for atoms at rest. Vzz is the tensor's principal value of largest size. A coupling is the size of eQVzz/h, for the isotope's tabulated quadrupole moment Q (Stone, IAEA, INDC(NDS)-0833, 2021).", "The remaining notes are on the crystal's structure and ground state.", "r²SCAN puts Cu's and Ag's filled d levels too high, so such a compound's gap is typically 0.8 to 1.5 eV too narrow, and can close."], "caution": "Some of these results are doubtful; see the notes after them.", "structure": {"cell": {"a": 5.154, "c": 17.066}, "sites": [["Ag", "6b", 0, 0, 0], ["N", "6a", 0, 0, 0.25], ["O", "18e", 0.2438, 0, 0.25]], "relaxed_in": "r²SCAN", "starting_structure": "a calculated one from the Alexandria database"}, "values": {"sites": {"Ag": {"Vzz_1e21_V_per_m2": -1.11, "asymmetry": 0.0}, "N": {"Vzz_1e21_V_per_m2": -1.47, "asymmetry": 0.0, "Vzz_axis": "along c", "isotope": "14N", "quadrupole_coupling_size_MHz": 0.724, "highest_NQR_line_MHz": 0.543}, "O": {"Vzz_1e21_V_per_m2": 21.6, "asymmetry": 0.82, "isotope": "17O", "quadrupole_coupling_size_MHz": 13.4, "highest_NQR_line_MHz": 3.64}}}, "ground_state": {"method": "r²SCAN", "program": "dft", "energy_above_hull_meV_per_atom": 8, "magnetic_order": "none"}, "notes_on_the_results": {"notes": ["By Löwdin's projections, N's p orbital along the axis of Vzz holds 1.17 electrons, and the two across it 0.97 each on average. These counts move charge from anions to cations, so they compare only between sites with like neighbours, and to about 0.03 electron. In our tests an imbalance of under 0.2 electron followed the gradient poorly.", "Where the asymmetry is near 1, Vzz's sign and axis say little.", "The remaining notes are on the crystal's structure and ground state.", "The crystal lies 8 meV per atom above another structure of this formula, one from the Materials Project in space group Pbca."]}, "run_times": {"this_property": ["r²SCAN single point with electric field gradients (10 atoms, 320 k-points): 9 s on 4 vCPUs (Intel Xeon).", "r²SCAN single point (10 atoms, 320 k-points): 15 s on 4 vCPUs (Intel Xeon).", "Together these used 96 vCPU-seconds."]}}